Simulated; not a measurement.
{"formula": "La2RuIrIn4", "space_group": "Amm2", "property": "relaxed structure and formation energy", "method": {"name": "r²SCAN", "program": "dft", "known_error": "On alloys and other crystals with few anions or none in our tests, it missed measured formation enthalpies by 0.05 eV per atom and volumes by 1.5% on average. Its competing phases and elements may have used any of our builds. Put on one zero, their energies agreed within 0.13 meV per atom in nine of ten, but about one magnetic run in fifty ended in another state."}, "notes": ["A learned potential took the relaxation's first steps, and DFT finished it. No distortion of lower symmetry was looked for, except any that an order of spins or orbitals brings, so the crystal may be unstable against one.", "The values with spin–orbit coupling rest on a further run, with no atom moved. All the others leave it out.", "The hull is built from a list of measured and predicted phases of these elements, in the same method. Most of those were relaxed by a learned potential and then loosely by DFT, which in a few left the potential's cell as it was.", "In our tests the cohesive energies of 22 transition metals missed by 0.4 eV per atom on average, and a compound carries its elements' errors in proportion.", "The states at the Fermi level are averaged over about 0.1 eV.", "A label such as La1 counts that element's sites, in the structure's order.", "The formation energy is relative to double hcp La, hcp Ru, fcc Ir and tetragonal In.", "Our list of phases has no other structure of this formula, so none was compared."], "structure": {"cell": {"a": 8.182, "b": 4.517, "c": 10.086}, "sites": [["La", "2a", 0, 0, 0], ["La", "2b", 0.5, 0, 0.114], ["Ru", "2a", 0, 0, 0.244], ["Ir", "2b", 0.5, 0, 0.8434], ["In", "4c", 0.2012, 0, 0.7039], ["In", "4c", 0.2969, 0, 0.3996]], "relaxed_in": "r²SCAN", "before_relaxation": {"source": "a calculated one from the Open Quantum Materials Database", "space_group": "Amm2", "cell": {"a": 8.251, "b": 4.48, "c": 10.176}, "sites": [["La", "2a", 0, 0, 0], ["La", "2b", 0.5, 0, 0.1228], ["Ru", "2a", 0, 0, 0.2596], ["Ir", "2b", 0.5, 0, 0.8452], ["In", "4c", 0.1999, 0, 0.7068], ["In", "4c", 0.2978, 0, 0.4081]]}}, "values": {"formation_energy_eV_per_atom": -0.612, "energy_above_hull_meV_per_atom": 0, "cohesive_energy_eV_per_atom": 4.47, "band_gap_eV": 0.0, "states_at_fermi_level_per_eV_per_atom": 0.38, "unenhanced_sommerfeld_coefficient_mJ_per_K2_per_mol_of_atoms": 0.89, "density_g_per_cm3": 9.18, "volume_Å3_per_atom": 23.3, "magnetic_order": "none", "formation_energy_with_spin_orbit_eV_per_atom": -0.608, "band_gap_with_spin_orbit_eV": 0.0, "states_at_fermi_level_with_spin_orbit_per_eV_per_atom": 0.38, "dimensions_of_bonding": 3, "is_polar": true, "nearest_neighbours_Å": {"La–Ru": 2.46, "La–Ir": 2.73, "Ir–In": 2.82}, "neighbours": {"La1": "3 Ru (1 at 2.46 and 2 at 3.43 Å) and 10 In (2 at 3.41 and 8 at 3.47 Å)", "La2": "3 Ir (1 at 2.73 and 2 at 3.23 Å) and 10 In (2 at 3.33, 4 at 3.45 and 4 at 3.54 Å)", "Ru": "3 La (1 at 2.46 and 2 at 3.43 Å) and 6 In (4 at 2.82 and 2 at 2.89 Å)", "Ir": "3 La (1 at 2.73 and 2 at 3.23 Å) and 6 In (2 at 2.82 and 4 at 2.86 Å)", "In1": "1 Ir at 2.82 Å, 2 Ru at 2.82 Å, 4 In (2 at 3.10, 1 at 3.17 and 1 at 3.29 Å) and 5 La (1 at 3.41, 2 at 3.45 and 2 at 3.47 Å)", "In2": "2 Ir at 2.86 Å, 1 Ru at 2.89 Å, 4 In (2 at 3.10, 1 at 3.17 and 1 at 3.32 Å) and 5 La (1 at 3.33, 2 at 3.47 and 2 at 3.54 Å)"}, "lowest_mixture_of_other_formulas": [{"formula": "LaIrIn2", "space_group": "Cmcm", "share_of_atoms": 0.5, "formation_energy_eV_per_atom": -0.701, "structure_is_from": "the Materials Project"}, {"formula": "LaRuIn2", "space_group": "Cmcm", "share_of_atoms": 0.5, "formation_energy_eV_per_atom": -0.518, "structure_is_from": "OQMD"}], "energy_above_that_mixture_meV_per_atom": -2}, "notes_on_the_results": {"notes": ["The relaxed crystal is itself among the listed phases, one from OQMD.", "No lower state came from starting with parallel or opposed spins."]}, "run_times": {"relaxation_and_ground_state": ["The learned potential PET-MAD, first guess at the structure, which DFT may not use (8 atoms): 9 s on 4 vCPUs (AMD EPYC).", "r²SCAN single point, 6 runs (8 atoms): from 14 s (192 k-points, light settings) to 38 s (480 k-points) on 4 vCPUs (AMD EPYC), summing to 2.6 min.", "r²SCAN single point, 5 runs (16 atoms, 96 k-points, spin-polarised, light settings): 17 to 24 s each on 16 vCPUs (AMD EPYC), summing to 1.7 min.", "r²SCAN relaxation, 2 runs (8 atoms): 19 s (240 k-points, 7 steps) and 23 s (480 k-points, 6 steps) on 16 vCPUs (AMD EPYC).", "r²SCAN single point with band energies (8 atoms, 240 k-points, bands at 222 k-points): 19 s on 16 vCPUs (AMD EPYC).", "r²SCAN single point with density of states (8 atoms, 108 k-points, 864-point k-mesh for the density of states): 39 s on 4 vCPUs (AMD EPYC).", "r²SCAN+SOC single point with density of states (8 atoms, 108 k-points, 864-point k-mesh for the density of states): 38 s on 16 vCPUs (AMD EPYC).", "Together these used 67 vCPU-minutes."]}}